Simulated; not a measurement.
{"formula": "NaCdBi", "space_group": "P6_3mc", "property": "relaxed structure and formation energy", "method": {"name": "r²SCAN+rVV10", "program": "our DFT code"}, "notes": ["A learned potential took the relaxation's first steps, and DFT finished it. No distortion of lower symmetry was looked for, except any that an order of spins or orbitals brings, so the crystal may be unstable against one.", "The values with spin–orbit coupling rest on a further run, with no atom moved. All the others leave it out. In our tests on six compounds, our DFT code and VASP differed by 0.01 eV per atom on average in the coupling's effect on the formation energy.", "The hull is built from a list of measured and predicted phases of these elements, in the same method. Most of those were relaxed by a learned potential and then loosely by DFT, which in a few left the potential's cell as it was.", "Without spin–orbit coupling, which lowers free atoms of Tl, Pb, Bi and Po, the cohesive energy is too high.", "The formation energy is relative to bcc Na, hcp Cd and rhombohedral Bi."], "caution": "Some of these results are doubtful; see the notes after them.", "values": {"formation_energy_eV_per_atom": -0.333, "energy_above_hull_meV_per_atom": 0, "cohesive_energy_eV_per_atom": 2.0, "band_gap_eV": 0.0, "states_at_fermi_level_per_eV_per_atom": 0.014, "unenhanced_sommerfeld_coefficient_mJ_per_K2_per_mol_of_atoms": 0.03, "density_g_per_cm3": 6.94, "volume_Å3_per_atom": 27.48, "magnetic_order": "none", "formation_energy_with_spin_orbit_eV_per_atom": -0.32, "band_gap_with_spin_orbit_eV": 0.0, "states_at_fermi_level_with_spin_orbit_per_eV_per_atom": 0.03, "dimensions_of_bonding": 3, "is_polar": true, "nearest_neighbours_Å": {"Cd–Bi": 2.97, "Na–Cd": 3.19}, "neighbours": {"Na": "6 Cd (3 at 3.19 and 3 at 3.77 Å), 6 Bi (3 at 3.26 and 3 at 3.67 Å) and 2 Na at 3.93 Å", "Cd": "4 Bi (3 at 2.97 and 1 at 3.06 Å) and 6 Na (3 at 3.19 and 3 at 3.77 Å)", "Bi": "4 Cd (3 at 2.97 and 1 at 3.06 Å) and 6 Na (3 at 3.26 and 3 at 3.67 Å)"}, "lowest_mixture_of_other_formulas": [{"formula": "NaBi", "space_group": "P4/mmm", "share_of_atoms": 0.667, "formation_energy_eV_per_atom": -0.387, "structure_is_from": "the Materials Project"}, {"formula": "Cd", "share_of_atoms": 0.333}], "energy_above_that_mixture_meV_per_atom": -75}, "structure": {"cell": {"a": 4.922, "c": 7.859}, "sites": [["Na", "2a", 0, 0, 0], ["Cd", "2b", "1/3", "2/3", 0.1852], ["Bi", "2b", "1/3", "2/3", 0.7959]], "relaxed_in": "r²SCAN+rVV10", "before_relaxation": {"source": "a calculated one from the Open Quantum Materials Database", "space_group": "P6_3mc", "cell": {"a": 4.988, "c": 7.951}, "sites": [["Na", "2a", 0, 0, 0], ["Cd", "2b", "1/3", "2/3", 0.1855], ["Bi", "2b", "1/3", "2/3", 0.7958]]}}, "notes_on_the_results": {"notes": ["The states at the Fermi level are averaged over about 0.1 eV. The mesh of k-points doesn't resolve so few, so they and the Sommerfeld coefficient are only rough.", "An estimate puts this formula's other structure higher. It rests on a stored DFT result in our DFT code's r²SCAN, shifted by a fit to the scale of our DFT code's r²SCAN+rVV10. Only the shift depends on a structure that a learned potential relaxed. The nearest is in space group Pnma, and is estimated to lie about 10 meV per atom higher.", "The relaxed crystal is itself among the listed phases, one from OQMD.", "No lower state came from starting with parallel spins.", "It has no gap, as the valence and conduction bands overlap, by at least 0.13 eV.", "With spin–orbit coupling it has no gap, as the valence and conduction bands overlap by at least 0.10 eV. Without it there is none, as they overlap by at least 0.13 eV. The two overlaps come from different k-points, so a change in them needn't all be the coupling's.", "Its bands, in r²SCAN+rVV10, touch or overlap only slightly, and that functional can close a real gap."], "on_the_method": {"known_error": "On compounds with a large volume per atom in our tests, it missed measured formation enthalpies by 0.06 eV per atom and volumes by 1.7% on average. Its competing phases and elements may have used any of our builds. Put on one zero, their energies agreed within 0.13 meV per atom in nine of ten, but about one magnetic run in fifty ended in another state."}}, "run_times": {"relaxation_and_ground_state": ["The learned potential PET-MAD, first guess at the structure, which DFT may not use (6 atoms): 7 s on 4 vCPUs (AMD EPYC).", "Our DFT code, r²SCAN+rVV10 single point, 5 runs (6 atoms): from 11 s (245 k-points, light settings) to 31 s (700 k-points) on 4 vCPUs (Intel Xeon), summing to 86 s.", "Our DFT code, r²SCAN+rVV10 relaxation (6 atoms, 320 k-points, 5 steps): 25 s on 4 vCPUs (Intel Xeon).", "Our DFT code, r²SCAN+rVV10 single point with band energies, 2 runs (6 atoms, 320 k-points): 16 s (bands at 357 k-points) and 17 s (bands at 138 k-points) on 16 vCPUs (Intel Xeon).", "Our DFT code, r²SCAN+rVV10 single point with band energies, 2 runs (6 atoms, 320 k-points): 13 s (bands at 13 k-points) and 15 s (bands at 10 k-points) on 4 vCPUs (Intel Xeon).", "Our DFT code, r²SCAN+rVV10 single point with density of states (6 atoms, 144 k-points, 1,152-point k-mesh for the density of states): 24 s on 4 vCPUs (Intel Xeon).", "Our DFT code, r²SCAN+rVV10+SOC single point with density of states (6 atoms, 144 k-points, 1,152-point k-mesh for the density of states): 52 s on 16 vCPUs (Intel Xeon).", "Our DFT code, r²SCAN+rVV10+SOC single point with band energies (6 atoms, 144 k-points, bands at 11 k-points): 6 s on 16 vCPUs (Intel Xeon).", "Together these used 36 vCPU-minutes."]}}